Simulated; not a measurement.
{"formula": "BiCoSe", "space_group": "P2_13", "property": "point defect", "of": {"defect": "Bi vacancy"}, "method": {"name": "HSE06 supercell at one k-point, with the atoms held where r²SCAN left them after a search in PBEsol, and corrected for its size", "program": "VASP 6.6.1, with our DFT code for the band gap and the permittivities, and pydefect 0.10.1 for the correction"}, "notes": ["Charges from +3 to −1 were calculated, in a supercell of 48 atoms whose images lie 10.6 Å apart. There, at one mean-value k-point, away from Γ, VASP relaxed 18 defect structures with PBEsol, and then, with r²SCAN, the best at each charge that the defect held. A relaxation stops, often at its first step in the second functional, once it is predicted to gain under 4 meV more in the first or 8 meV in the second, and that gain is counted. One that runs out of steps may have up to 50 meV left. The size correction (after Kumagai and Oba) uses a static permittivity of 35, from our DFT code's perturbation theory with r²SCAN. That functional gives this crystal a direct gap of only 0.54 eV, so the permittivity is a rough one, from a coarse k-mesh that avoids the points of high symmetry.", "The remaining notes are on the crystal's structure and ground state.", "Without spin–orbit coupling, the gap in r²SCAN of a compound of Pb, Bi or Po can be far wider than the real one, as it is in PbTe and Bi₂Te₃.", "With spin–orbit coupling a gap in r²SCAN is usually too narrow, so it needn't be nearer the real one than the gap without.", "r²SCAN puts the magnetic metals Cr, Fe and Co too low in energy beside many of their compounds, so this crystal's energy above the hull may be too high."], "caution": "Some of these results are doubtful; see the notes after them.", "values": {"stable_charges": null, "transition_levels": null}, "structure": {"cell": {"a": 6.133}, "sites": [["Bi", "4a", 0.3658, 0.3658, 0.3658], ["Co", "4a", 0.0172, 0.0172, 0.0172], ["Se", "4a", 0.6257, 0.6257, 0.6257]], "relaxed_in": "r²SCAN", "starting_structure": "a calculated one from the Alexandria database"}, "ground_state": {"method": "r²SCAN", "program": "our DFT code", "energy_above_hull_meV_per_atom": 115, "magnetic_order": "none"}, "notes_on_the_results": {"notes": ["VASP then ran HSE06 on three of the defect's structures and on the perfect cell, with the atoms held. Those are the states that were stable in r²SCAN or might become so, and the hybrid hasn't tested any other charge. The valence-band top is the perfect cell's highest level, moved by r²SCAN's step from its k-point to the true top, and the gap of 0.8 eV is HSE06's by our DFT code. These values leave out spin–orbit coupling, which narrows the ground state's gap by 0.11 eV.", "Its levels in HSE06 aren't settled, since not every run finished soundly.", "Counting from the valence-band top, the study from r²SCAN's energies, in the same gap, has (+3/+2) at 0.22 eV; (+2/0) unsettled at 0.33 eV. Not all of that study's levels are settled.", "These further numbers aren't settled. By HSE06's own states, at +2 and 0, (+2/0) lies 0.19 eV below the conduction-band bottom.", "The remaining notes are on the crystal's structure and ground state.", "Learned potentials relaxed some other structures of this formula and put them higher, and DFT didn't calculate them, so one may still be lower."], "on_the_method": {"known_error": "This sort of defect wasn't checked systematically, but donors' levels deeper than 0.1 eV were 0.3 eV from measured ones on average, and anion vacancies' 0.5 eV."}}, "run_times": {"this_property": ["Our DFT code, HSE06 single point with band energies (12 atoms, 54 k-points, bands at 3 k-points): 2.3 min on 16 vCPUs (Intel Xeon).", "Our DFT code, HSE06 single point (12 atoms, 54 k-points): 58 s on 16 vCPUs (Intel Xeon).", "Our DFT code, r²SCAN single point with band energies (12 atoms, 5×5×5 k-mesh, bands at 4 k-points): 24 s on 4 vCPUs (Intel Xeon).", "Our DFT code, r²SCAN DFPT permittivity and Born charges with their ground state (12 atoms, 32 k-points): 28 min on 4 vCPUs (Intel Xeon).", "Our DFT code, r²SCAN DFPT Γ-point phonons with their ground state (12 atoms, 32 k-points): 23 min on 16 vCPUs (Intel Xeon).", "pydefect, finite-size charge corrections, 22 runs: 1 to 4 s each on 4 vCPUs, summing to 48 s.", "Its runs, timed or not, include those on the perfect crystal, and the semilocal search for the defect's structures."]}}